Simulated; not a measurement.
{"formula": "CsAg2HfF8", "space_group": "C2/m", "property": "relaxed structure and formation energy", "method": {"name": "r²SCAN", "program": "dft", "known_error": "On oxides and halides in our tests, it missed measured formation enthalpies by 0.07 eV per atom and volumes by 1% on average. Its competing phases and elements may have used any of our builds. Put on one zero, their energies agreed within 0.13 meV per atom in nine of ten, but about one magnetic run in fifty ended in another state."}, "notes": ["A learned potential took the relaxation's first steps, and DFT finished it. No distortion of lower symmetry was looked for, except any that an order of spins or orbitals brings, so the crystal may be unstable against one.", "The values with spin–orbit coupling rest on a further run, with no atom moved and the spins started along c. All the others leave it out.", "The hull is built from a list of measured and predicted phases of these elements, in the same method. Most of those were relaxed by a learned potential and then loosely by DFT, which in a few left the potential's cell as it was.", "In our tests the cohesive energies of 22 transition metals missed by 0.4 eV per atom on average, and a compound carries its elements' errors in proportion.", "A label such as F1 counts that element's sites, in the structure's order.", "The formation energy is relative to bcc Cs, fcc Ag, hcp Hf and F₂ molecules.", "Our list of phases has no other structure of this formula, so none was compared.", "r²SCAN can choose the wrong magnetic order, or give one to a crystal that really has none."], "caution": "Some of these results are doubtful; see the notes after them.", "values": {"formation_energy_eV_per_atom": -2.695, "energy_above_hull_meV_per_atom": 89, "cohesive_energy_eV_per_atom": 4.35, "band_gap_eV": 0.42, "gap_is_direct": true, "least_direct_gap_eV": 0.42, "density_g_per_cm3": 4.99, "volume_Å3_per_atom": 18.84, "magnetic_order": "ferromagnetic", "kind_of_order_is_decided_in_this_method": false, "net_moment_μB_per_formula_unit": 1.0, "formation_energy_with_spin_orbit_eV_per_atom": -2.694, "band_gap_with_spin_orbit_eV": 0.42, "dimensions_of_bonding": 3, "is_polar": false, "nearest_neighbours_Å": {"Hf–F": 2.0, "Ag–F": 2.14, "Cs–F": 2.97}, "neighbours": {"Cs": "10 F (2 at 2.97, 4 at 3.13 and 4 at 3.61 Å) [2 more F at 4.24 Å]", "Ag": "5 F at 2.14 to 2.37 Å [distorted AgF₅ trigonal bipyramid]", "Hf": "6 F (4 at 2.00 and 2 at 2.01 Å) [HfF₆ octahedron]", "F1": "1 Hf at 2.01 Å and 1 Ag at 2.20 Å (Hf–F–Ag 125°)", "F2": "2 Ag at 2.14 and 2.23 Å (108° apart) and 3 Cs (1 at 2.97 and 2 at 3.61 Å)", "F3": "1 Hf at 2.00 Å, 1 Ag at 2.37 Å (Hf–F–Ag 148°) and 1 Cs at 3.13 Å"}, "shortest_distances_of_other_pairs_Å": {"Ag–Ag": 3.54, "Ag–Hf": 3.75, "Cs–Ag": 3.81}, "lowest_mixture_of_other_formulas": [{"formula": "CsHfF5", "space_group": "Cmce", "share_of_atoms": 0.583, "formation_energy_eV_per_atom": -3.868, "structure_is_by_analogy": true}, {"formula": "Ag3F4", "space_group": "I-42d", "share_of_atoms": 0.292, "formation_energy_eV_per_atom": -1.241, "structure_is_by_analogy": true}, {"formula": "AgF2", "space_group": "Pbca", "share_of_atoms": 0.125, "formation_energy_eV_per_atom": -1.328, "structure_is_from": "the Materials Project"}], "energy_above_that_mixture_meV_per_atom": 89}, "structure": {"cell": {"a": 8.49, "b": 6.745, "c": 8.378, "beta": 109.53}, "sites": [["Cs", "2a", 0, 0, 0], ["Ag", "4i", 0.4496, 0, 0.7774], ["Hf", "2c", 0, 0, 0.5], ["F", "4i", 0.2456, 0, 0.5318], ["F", "4i", 0.3459, 0, 0.9891], ["F", "8j", 0.041, 0.2054, 0.6816]], "relaxed_in": "r²SCAN", "before_relaxation": {"source": "a calculated one from the Alexandria database", "space_group": "C2/m", "cell": {"a": 8.673, "b": 6.933, "c": 8.479, "beta": 107.79}, "sites": [["Cs", "2a", 0, 0, 0], ["Ag", "4i", 0.4497, 0, 0.7786], ["Hf", "2c", 0, 0, 0.5], ["F", "4i", 0.2424, 0, 0.5466], ["F", "4i", 0.347, 0, 0.9962], ["F", "8j", 0.0235, 0.2003, 0.6767]]}}, "notes_on_the_results": {"notes": ["Through its 5 F, Ag shares an edge with 1 Ag, and corners with 3 Hf. Through its 6 F, Hf shares corners with 6 Ag. That count leaves out Cs.", "The magnetic order is undecided, since the lowest states are too close to rank with confidence.", "The gap depends on the order: in r²SCAN and on the same k-points, another state, with opposed spins and no net moment, has a gap that is 0.12 eV wider.", "The band gap is direct, at the zone-boundary point k = (1, 0, 0). Both edges of the gap belong to the minority spin. Here k is in the reciprocal axes of the conventional cell.", "In r²SCAN, a gap as narrow as this crystal's is often half the real one, or less."]}, "run_times": {"relaxation_and_ground_state": ["The learned potential PET-MAD, first guess at the structure, which DFT may not use (12 atoms): 16 s on 4 vCPUs (AMD EPYC).", "r²SCAN single point, 8 runs (12 atoms): from 14 s (63 k-points, light settings) to 44 s (63 k-points, spin-polarised, light settings) on 4 vCPUs (Intel Xeon), summing to 3.2 min.", "r²SCAN single point, 14 runs (spin-polarised): from 12 s (24 atoms, 30 k-points, light settings) to 62 s (24 atoms, 96 k-points) on 16 vCPUs, summing to 6.1 min.", "r²SCAN relaxation (12 atoms, 96 k-points, spin-polarised, 5 steps): 16 s on 16 vCPUs (Intel Xeon).", "r²SCAN single point with band energies, 2 runs (12 atoms, 192 k-points, spin-polarised): 23 s (bands at 150 k-points) and 38 s (bands at 5 k-points) on 16 vCPUs (Intel Xeon).", "r²SCAN single point with band energies (12 atoms, 63 k-points, bands at 15 k-points, spin-polarised): 25 s on 4 vCPUs (Intel Xeon).", "r²SCAN+SOC single point with band energies (12 atoms, 63 k-points, bands at 15 k-points): 22 s on 16 vCPUs (Intel Xeon).", "Together these used 2.3 vCPU-hours."]}}